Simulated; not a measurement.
{"formula": "Mn(CO3)2", "space_group": "P2_1/c", "property": "Bader charges", "method": {"name": "r²SCAN+U (U = 1.7 eV on Mn), with Bader's analysis of the density", "program": "our DFT code", "known_error": "In our tests on over 100 crystals, our DFT code's and VASP's mean charges of an element differed by 0.01 e in the median, and by about 0.3 e at most, in perchlorates, where our DFT code's match a calculation with all the electrons."}, "notes": ["A Bader charge is not an oxidation state: in a salt it's usually smaller, and in an alloy it also counts how the atoms share the space.", "Our own script averages the atoms' charges, and gives any maximum of the density on a bond between two like atoms of a non-metal or metalloid to those atoms.", "The remaining notes are on the crystal's structure and ground state.", "In our tests on oxides, the gap in r²SCAN with a U missed measured ones by 0.5 eV on average, and was about as often too wide as too narrow.", "r²SCAN+U can choose the wrong magnetic order, or give one to a crystal that really has none."], "values": {"mean_charges_e": {"Mn": 2.1, "C": 2.41, "O": -1.15}, "mean_basin_volumes_Å3": {"Mn": 6.7, "C": 2.9, "O": 13.0}}, "structure": {"cell": {"a": 4.507, "b": 5.295, "c": 8.779, "beta": 120.33}, "sites": [["Mn", "2a", 0, 0, 0], ["C", "4e", 0.3509, 0.2444, 0.3473], ["O", "4e", 0.0764, 0.2696, 0.3541], ["O", "4e", 0.354, 0.7096, 0.5161], ["O", "4e", 0.3409, 0.1628, 0.208]], "relaxed_in": "r²SCAN+U (U = 1.7 eV on Mn)", "starting_structure": "a calculated one from the Open Quantum Materials Database"}, "ground_state": {"method": "r²SCAN+U", "program": "our DFT code", "energy_above_hull_meV_per_atom": 50, "magnetic_order": "ferromagnetic"}, "run_times": {"this_property": ["Our DFT code, r²SCAN+U single point with Bader charges (18 atoms, 224 k-points, spin-polarised): 25 s on 16 vCPUs (AMD EPYC)."]}}